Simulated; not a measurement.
{"step": "CCO* → C2* + O*", "face": "Co(0001)", "about": "Part of a network of reactions for the thermal atomic layer deposition of Co on itself. The slab was cut from the crystal at rev-vdW-DF2's lattice (a = 2.478, c = 4.003 Å), and is 6.0 Å thick, with its lowest 50% of atoms held. It's a magnet in rev-vdW-DF2, with up to 1.7 μB on an atom, and the learned potentials that proposed its structures take no spin. In rev-vdW-DF2's tests of this slab with Cl, CO and an adatom, a finer k-mesh than the energies' moved an energy of adsorption by up to 0.02 eV (1.2%), a wider cell (where the site was the same) by 0.01 eV (0.7%), and more held layers by 0.02 eV (0.9%), where the percentages are of those energies' mean size. r²SCAN+rVV10 makes the clean slab a stronger magnet than rev-vdW-DF2 does (1.80 μB an atom against 1.67), and can stand apart on it: counted from CH₄ and H₂, it puts a C atom 0.67 eV higher, against at most 0.13 on the pure metals without spin.", "method": "Plane-wave PAW DFT in our DFT code. rev-vdW-DF2 made the structures and vibrations, from starts that learned potentials proposed, and r²SCAN+rVV10, optB88-vdW and RPBE are single points on those structures. optB88-vdW is close kin to rev-vdW-DF2, so their agreement shows little, and RPBE has no dispersion, so it binds large fragments too weakly. A star marks what is adsorbed. Each fragment is alone in its cell on a clean face, where a film that grows is crowded and rough. Energies are electronic, with no zero-point energy unless they say so. The slab is Co64, with its lowest 32 atoms held, in a cell of 0.85 nm² by 20 Å, with a dipole correction. Its k-mesh is 2×2 shifted for structures and 3×3 shifted for energies, which are extrapolated from a Gaussian smearing of 0.2 eV. Each energy had a search for lower electronic states. rev-vdW-DF2's also tested for a magnet, and the other methods have spin only where it found one. Wavenumbers are with the slab held still, so by the reduced mass the stretch of a bond to one of its atoms is too low, by up to about half where that atom is much the lighter. Reactants and products are each at their lowest found, and apart, from runs that aren't among those timed here. Atoms count as bonded within 1.22 times the sum of their covalent radii plus 0.1 Å, and hollows of different stacking aren't told apart.", "search": "The learned potential PET-MAD began 18 scans and 40 guesses with the bonds half made, and refined the lowest, which it also tried at 24 other places. Another learned potential climbed from 32 copies of the lowest tops. DFT tried 4 of the lowest paths, and a lower one may exist. Moves between sites and conformers are taken to be faster than the step. One calculator jumped between all these structures, which is the likely cause of any warning on its trajectory's energy.", "known_errors": ["Against 15 barriers of small molecules on Ru, Rh, Ir and NiAl, derived from measurements (three are those of functionals that match molecular beams, one of them RPBE), the mean absolute error was 0.41 eV (46% of the mean size) in rev-vdW-DF2, 0.50 (55%) in r²SCAN+rVV10, 0.35 (39%) in optB88-vdW and 0.16 (18%) in RPBE. On average rev-vdW-DF2 put the 7 from the gas 0.56 eV (77%) too low, the 5 splittings on the surface 0.29 eV (31%) too low and the 3 recombinations 0.28 eV (22%) too high. In rev-vdW-DF2, 29 differences between them of over 0.2 eV (0.87 on average) were 58% off, and 86% had the right sign. So rev-vdW-DF2 missed our pass mark (0.2 eV and 25%, with differences under 50% off and 85% right in sign). RPBE met it. Trends between faces are barely tested. No measured case had a halogen, a precursor or a large ligand, or was on Mo or a silicide.", "No measured case had B, Si, P, a bare cluster or a C–C scission, and the error in an energy of formation grows with each atom.", "A random 162 steps were searched again on PET-MAD alone, about three times as hard and from another seed. In rev-vdW-DF2 its top was over 0.1 eV lower (about 14% of a typical barrier) in 24, and that much higher in 11. Only 10 of the lower ones were converged saddles that lead to the products, and those were at most 0.5 eV lower.", "As a test of the program alone, VASP made r²SCAN+rVV10 single points on the same structures for 1099 steps of smaller fragments without spin. Its barriers differed from our DFT code's by a mean 0.004 eV (0.6% of their mean size), and by at most 0.03."], "outcome": "The top is a saddle that was converged on DFT's forces, with a negative curvature along its mode. DFT relaxations from its two sides gave the structures before and after it. Those could stop at 0.05 eV/Å, so either may be a shelf and no true minimum.", "top_above_the_reactants_eV": {"rev-vdW-DF2": 1.89, "r²SCAN+rVV10": 1.99, "optB88-vdW": 1.98, "RPBE": 2.43, "range": "0.54 eV, 26% of their mean size (0.10 eV without RPBE)"}, "reaction_energy_eV": {"rev-vdW-DF2": 0.07, "r²SCAN+rVV10": -0.1, "optB88-vdW": 0.12, "RPBE": 0.59, "range": "0.69 eV, 314% of their mean size (0.22 eV without RPBE)", "signs": "differ"}, "rates": {"about": "By transition-state theory, at kT/h over the highest in free energy of the top and the two sides, with no tunnelling, diffusion or count of equivalent paths. Where two fragments meet, a constant is per site, and is to be multiplied by both coverages. The adsorbate's atoms vibrate harmonically on a rigid slab, with imaginary modes and those under 50 cm⁻¹ raised to that, which understates the entropy of what is loosely bound.", "°C": [200, 300, 400], "forward": {"rev-vdW-DF2_zero_point_change_to_the_top_eV": -0.09, "rev-vdW-DF2_prefactor_over_the_top_at_300_°C_per_s": "5.8e+11", "log10_rate_constant_per_s": {"rev-vdW-DF2": [-7.4, -4.1, -1.7], "r²SCAN+rVV10": [-8.5, -4.9, -2.4], "optB88-vdW": [-8.3, -4.8, -2.3], "RPBE": [-13.2, -8.8, -5.7], "range": [5.8, 4.7, 4.0], "range_without_RPBE": [1.1, 0.8, 0.7]}}, "backward": {"rev-vdW-DF2_zero_point_change_to_the_top_eV": -0.04, "rev-vdW-DF2_prefactor_over_the_top_at_300_°C_per_s": "1.1e+13", "log10_rate_constant_per_s": {"rev-vdW-DF2": [-6.0, -2.6, -0.3], "r²SCAN+rVV10": [-8.9, -5.0, -2.3], "optB88-vdW": [-6.3, -2.9, -0.5], "RPBE": [-6.2, -2.8, -0.4], "range": [2.9, 2.4, 2.0], "range_without_RPBE": [2.9, 2.4, 2.0]}}}, "in_rev-vdW-DF2": {"apart": {"CCO*": "C to 3 Co", "C2*": "C to 3 Co (×2)", "O*": "O to 3 Co"}, "along_the_path": {"before": {"eV_against_the_top_on_the_structures_mesh": -1.82, "parting_C2–O3_Å": 1.17, "bonded": "C to 3 Co"}, "top": {"eV_against_the_top_on_the_structures_mesh": 0.0, "parting_C2–O3_Å": 1.77, "bonded": "C to 3 Co (×2); O to 2 Co"}, "after": {"eV_against_the_top_on_the_structures_mesh": -1.26, "parting_C2–O3_Å": 2.88, "bonded": "C to 3 Co (×2); O to 3 Co"}}, "at_the_top": {"bonds_to_the_slab_Å": {"C1–Co(s)": [1.88, 1.92, 1.98], "C2–Co(s)": [1.93, 1.98, 2.24], "O3–Co(s)": [1.88, 1.9]}, "own_bonds_Å": {"C1–C2": 1.38, "C2–O3": 1.77}, "bader_charge_e": -1.48, "bader_charges_e": {"C1": -0.51, "C2": -0.19, "O3": -0.78}, "work_function_eV": {"clean": 5.21, "with_it": 5.53}, "d_band_centre_of_the_bonded_atoms_when_clean_eV": -1.39, "moment_of_the_cell_μB": {"clean": 106.89, "with_it": 104.84}, "largest_move_of_a_slab_atom_Å": 0.16, "wavenumbers_cm-1": "495i 160 322 377 431 434 487 535 1205", "structure_Å": "C1 0.00 0.00 1.22; C2 -1.31 0.43 1.39; O3 -2.35 -1.00 1.42; Co(s) 1.32 -0.75 0.13; Co(s) 0.11 1.49 0.01; Co(s) -1.18 -0.91 -0.07; Co(s) -2.35 1.42 0.11; Co(s) -3.68 -0.77 0.10"}}, "run_times": ["a search for a fragment's poses with the learned potential PET-MAD (67 atoms): 411 s on 16 vCPUs (Intel Xeon).", "a search for a step's saddles with the learned potential PET-MAD (67 atoms): 892 s on 16 vCPUs (AMD EPYC).", "rev-vdW-DF2 search for a saddle and its ends in our DFT code, with the learned potential PET-MAD choosing the steps, 2 runs (67 atoms): 1,065 to 2,650 s each on 16 vCPUs (AMD EPYC, Intel Xeon).", "rev-vdW-DF2 relaxation of a slab in our DFT code (64 atoms): 82 s on 16 vCPUs (Intel Xeon).", "rev-vdW-DF2 single point on a slab in our DFT code, with a search for lower electronic states, 3 runs (64 to 67 atoms): 163 to 727 s each on 16 vCPUs (AMD EPYC, Intel Xeon).", "r²SCAN+rVV10 single point on a slab in our DFT code, with a search for lower electronic states, 2 runs (64 to 67 atoms): 273 to 463 s each on 16 vCPUs (AMD EPYC, Intel Xeon).", "optB88-vdW single point on a slab in our DFT code, with a search for lower electronic states, 2 runs (64 to 67 atoms): 120 to 207 s each on 16 vCPUs (AMD EPYC).", "RPBE single point on a slab in our DFT code, with a search for lower electronic states, 2 runs (64 to 67 atoms): 168 to 286 s each on 16 vCPUs (Intel Xeon).", "searches for saddles and their ends with a learned potential, and not DFT (67 atoms): 15 s on one shared H100.", "rev-vdW-DF2 force constants of an adsorbate by finite differences in our DFT code (67 atoms): 386 s on 16 vCPUs (AMD EPYC)."]}